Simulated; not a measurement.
{"series": "A molecule breaks one of a surface atom's bonds (the proton's relay: none; the surface: β-Si₃N₄(0001) with 6.0 NH₂ and 6.0 NH per nm²; the site: 1; the bond: to OH; the atom's end groups: (OH); the atom's bonds to the solid: 3)", "what_changes": "the etchant", "about": "These values are gathered from the members' own records, and the series may have further members that aren't given here. A pair of members is compared in the methods that have both. The methods disagree on it if two put it in opposite orders, each by more than any stated margin, and it's otherwise too close to tell if one is within that margin. Signs are counted likewise. A percentage is null where the mean size is within the margin. Agreement between methods doesn't show that they're right.", "quantities": [{"quantity": "the barrier from the lowest earlier minimum on the surface to the saddle, in eV", "methods_and_checks": ["Plane-wave PAW DFT on slabs in VASP 6.6.1, with no zero-point terms. A learned potential proposed the structures, r²SCAN+rVV10 converged them, and any other method is a single point on those. Where 17 saddles from the same search were set against experiments, mostly for small molecules on silicon and metals, r²SCAN+rVV10's energy from the gas was off by 0.38 eV on average (70% of their mean size), and too low in 16. Against seven measured activation energies of eliminations from silanes, halodisilanes and germanes in the gas, r²SCAN+rVV10 with zero-point terms was off by 0.18 eV on average (8%), and missed our mark on the changes between like reactions (0.28 eV off, or about 100% of their mean size). On those molecules ωB97M-V (7%) and CCSD(T) (5%) met our marks. The highest step of one atom's removal didn't predict the measured activation energies of eight whole etches of Si and SiO₂, and missed our mark. Three of those, all by halogens or their atoms, had a stage for which no path to a stable product was found, and the other five were off by 0.8 eV on average (about 80%). These checks, and any counts of repeated searches, are from calculations in our DFT code, another code. The quickest 26 of 28 steps that were searched afresh in both codes had the same sort of outcome, though in one a search found only a part of the path. Their r²SCAN+rVV10 barriers and other energies differed by a mean 0.018 eV (under 2%), and by at most 0.05 eV but for two reaction energies (0.13 and 0.28 eV), whose searches probably found different products. The other 2 weren't compared. RPBE has no dispersion term, so can put a state that dispersion binds, as it does a large adsorbed molecule, far too high. The methods' agreement is therefore also counted without it. A value “on a cluster” is a hybrid's on the slab, corrected to the named method on a cluster that is cut from it, and so isn't independent of that hybrid's."], "members": [{"member": "HCl", "note": "Its own record lists a doubt. In its adsorbed complex a proton is shared or has passed to a base.", "r²SCAN+rVV10": 2.44, "CCSD(T) on a cluster": 2.48, "HSE06-D3(BJ)": 2.46, "rev-vdW-DF2": 2.25, "RPBE": 2.32, "ωB97M-V on a cluster": 2.39}, {"member": "HF", "note": "Its own record lists a doubt.", "r²SCAN+rVV10": 1.65, "CCSD(T) on a cluster": 1.75, "HSE06-D3(BJ)": 1.75, "rev-vdW-DF2": 1.62, "RPBE": 1.85, "ωB97M-V on a cluster": 1.66}], "agreement": {"margin": 0.03, "all methods but CCSD(T) on a cluster and RPBE and ωB97M-V on a cluster": {"on_each_member's_sign": {"agree": 2, "disagree": 0}, "on_each_pair's_order": {"agree": 1, "disagree": 0}}, "all methods": {"on_each_member's_sign": {"agree": 2, "disagree": 0}, "on_each_pair's_order": {"agree": 1, "disagree": 0}}, "HSE06-D3(BJ) against r²SCAN+rVV10": {"on_each_member's_sign": {"agree": 2, "disagree": 0}, "on_each_pair's_order": {"agree": 1, "disagree": 0}, "mean_difference": 0.06, "mean_absolute_difference_as_percent_of_the_mean_size": 2.9, "mean_absolute_difference_in_changes_between_members_as_percent_of_their_mean_size": 10.1}, "rev-vdW-DF2 against r²SCAN+rVV10": {"on_each_member's_sign": {"agree": 2, "disagree": 0}, "on_each_pair's_order": {"agree": 1, "disagree": 0}, "mean_difference": -0.11, "mean_absolute_difference_as_percent_of_the_mean_size": 5.4, "mean_absolute_difference_in_changes_between_members_as_percent_of_their_mean_size": 20.3}, "CCSD(T) on a cluster against r²SCAN+rVV10": {"on_each_member's_sign": {"agree": 2, "disagree": 0}, "on_each_pair's_order": {"agree": 1, "disagree": 0}, "mean_difference": 0.07, "mean_absolute_difference_as_percent_of_the_mean_size": 3.4, "mean_absolute_difference_in_changes_between_members_as_percent_of_their_mean_size": 7.6}, "RPBE against r²SCAN+rVV10": {"on_each_member's_sign": {"agree": 2, "disagree": 0}, "on_each_pair's_order": {"agree": 1, "disagree": 0}, "mean_difference": 0.04, "mean_absolute_difference_as_percent_of_the_mean_size": 7.8, "mean_absolute_difference_in_changes_between_members_as_percent_of_their_mean_size": 40.5}, "ωB97M-V on a cluster against r²SCAN+rVV10": {"on_each_member's_sign": {"agree": 2, "disagree": 0}, "on_each_pair's_order": {"agree": 1, "disagree": 0}, "mean_difference": -0.02, "mean_absolute_difference_as_percent_of_the_mean_size": 1.5, "mean_absolute_difference_in_changes_between_members_as_percent_of_their_mean_size": 7.6}}}, {"quantity": "the largest rise on the whole way from the reactants to the products, any desorption included, in eV", "methods_and_checks": ["Plane-wave PAW DFT on slabs in VASP 6.6.1, with no zero-point terms. A learned potential proposed the structures, r²SCAN+rVV10 converged them, and any other method is a single point on those. Where 17 saddles from the same search were set against experiments, mostly for small molecules on silicon and metals, r²SCAN+rVV10's energy from the gas was off by 0.38 eV on average (70% of their mean size), and too low in 16. Against seven measured activation energies of eliminations from silanes, halodisilanes and germanes in the gas, r²SCAN+rVV10 with zero-point terms was off by 0.18 eV on average (8%), and missed our mark on the changes between like reactions (0.28 eV off, or about 100% of their mean size). On those molecules ωB97M-V (7%) and CCSD(T) (5%) met our marks. The highest step of one atom's removal didn't predict the measured activation energies of eight whole etches of Si and SiO₂, and missed our mark. Three of those, all by halogens or their atoms, had a stage for which no path to a stable product was found, and the other five were off by 0.8 eV on average (about 80%). These checks, and any counts of repeated searches, are from calculations in our DFT code, another code. The quickest 26 of 28 steps that were searched afresh in both codes had the same sort of outcome, though in one a search found only a part of the path. Their r²SCAN+rVV10 barriers and other energies differed by a mean 0.018 eV (under 2%), and by at most 0.05 eV but for two reaction energies (0.13 and 0.28 eV), whose searches probably found different products. The other 2 weren't compared. RPBE has no dispersion term, so can put a state that dispersion binds, as it does a large adsorbed molecule, far too high. The methods' agreement is therefore also counted without it. A value “on a cluster” is a hybrid's on the slab, corrected to the named method on a cluster that is cut from it, and so isn't independent of that hybrid's."], "members": [{"member": "HCl", "note": "Its own record lists a doubt. In its adsorbed complex a proton is shared or has passed to a base.", "r²SCAN+rVV10": 2.44, "CCSD(T) on a cluster": 2.48, "HSE06-D3(BJ)": 2.46, "rev-vdW-DF2": 2.25, "RPBE": 2.32, "ωB97M-V on a cluster": 2.39}, {"member": "HF", "note": "Its own record lists a doubt.", "r²SCAN+rVV10": 1.65, "CCSD(T) on a cluster": 1.75, "HSE06-D3(BJ)": 1.75, "rev-vdW-DF2": 1.62, "RPBE": 1.85, "ωB97M-V on a cluster": 1.66}], "agreement": {"margin": 0.03, "all methods but CCSD(T) on a cluster and RPBE and ωB97M-V on a cluster": {"on_each_member's_sign": {"agree": 2, "disagree": 0}, "on_each_pair's_order": {"agree": 1, "disagree": 0}}, "all methods": {"on_each_member's_sign": {"agree": 2, "disagree": 0}, "on_each_pair's_order": {"agree": 1, "disagree": 0}}, "HSE06-D3(BJ) against r²SCAN+rVV10": {"on_each_member's_sign": {"agree": 2, "disagree": 0}, "on_each_pair's_order": {"agree": 1, "disagree": 0}, "mean_difference": 0.06, "mean_absolute_difference_as_percent_of_the_mean_size": 2.9, "mean_absolute_difference_in_changes_between_members_as_percent_of_their_mean_size": 10.1}, "rev-vdW-DF2 against r²SCAN+rVV10": {"on_each_member's_sign": {"agree": 2, "disagree": 0}, "on_each_pair's_order": {"agree": 1, "disagree": 0}, "mean_difference": -0.11, "mean_absolute_difference_as_percent_of_the_mean_size": 5.4, "mean_absolute_difference_in_changes_between_members_as_percent_of_their_mean_size": 20.3}, "CCSD(T) on a cluster against r²SCAN+rVV10": {"on_each_member's_sign": {"agree": 2, "disagree": 0}, "on_each_pair's_order": {"agree": 1, "disagree": 0}, "mean_difference": 0.07, "mean_absolute_difference_as_percent_of_the_mean_size": 3.4, "mean_absolute_difference_in_changes_between_members_as_percent_of_their_mean_size": 7.6}, "RPBE against r²SCAN+rVV10": {"on_each_member's_sign": {"agree": 2, "disagree": 0}, "on_each_pair's_order": {"agree": 1, "disagree": 0}, "mean_difference": 0.04, "mean_absolute_difference_as_percent_of_the_mean_size": 7.8, "mean_absolute_difference_in_changes_between_members_as_percent_of_their_mean_size": 40.5}, "ωB97M-V on a cluster against r²SCAN+rVV10": {"on_each_member's_sign": {"agree": 2, "disagree": 0}, "on_each_pair's_order": {"agree": 1, "disagree": 0}, "mean_difference": -0.02, "mean_absolute_difference_as_percent_of_the_mean_size": 1.5, "mean_absolute_difference_in_changes_between_members_as_percent_of_their_mean_size": 7.6}}}, {"quantity": "the saddle's energy from the gas, in eV", "methods_and_checks": ["Plane-wave PAW DFT on slabs in VASP 6.6.1, with no zero-point terms. A learned potential proposed the structures, r²SCAN+rVV10 converged them, and any other method is a single point on those. Where 17 saddles from the same search were set against experiments, mostly for small molecules on silicon and metals, r²SCAN+rVV10's energy from the gas was off by 0.38 eV on average (70% of their mean size), and too low in 16. Against seven measured activation energies of eliminations from silanes, halodisilanes and germanes in the gas, r²SCAN+rVV10 with zero-point terms was off by 0.18 eV on average (8%), and missed our mark on the changes between like reactions (0.28 eV off, or about 100% of their mean size). On those molecules ωB97M-V (7%) and CCSD(T) (5%) met our marks. The highest step of one atom's removal didn't predict the measured activation energies of eight whole etches of Si and SiO₂, and missed our mark. Three of those, all by halogens or their atoms, had a stage for which no path to a stable product was found, and the other five were off by 0.8 eV on average (about 80%). These checks, and any counts of repeated searches, are from calculations in our DFT code, another code. The quickest 26 of 28 steps that were searched afresh in both codes had the same sort of outcome, though in one a search found only a part of the path. Their r²SCAN+rVV10 barriers and other energies differed by a mean 0.018 eV (under 2%), and by at most 0.05 eV but for two reaction energies (0.13 and 0.28 eV), whose searches probably found different products. The other 2 weren't compared. RPBE has no dispersion term, so can put a state that dispersion binds, as it does a large adsorbed molecule, far too high. The methods' agreement is therefore also counted without it. A value “on a cluster” is a hybrid's on the slab, corrected to the named method on a cluster that is cut from it, and so isn't independent of that hybrid's."], "members": [{"member": "HCl", "note": "Its own record lists a doubt. In its adsorbed complex a proton is shared or has passed to a base.", "r²SCAN+rVV10": 1.41, "CCSD(T) on a cluster": 1.66, "HSE06-D3(BJ)": 1.44, "rev-vdW-DF2": 1.33, "RPBE": 1.91, "ωB97M-V on a cluster": 1.5}, {"member": "HF", "note": "Its own record lists a doubt.", "r²SCAN+rVV10": 0.92, "CCSD(T) on a cluster": 1.13, "HSE06-D3(BJ)": 1.08, "rev-vdW-DF2": 0.93, "RPBE": 1.41, "ωB97M-V on a cluster": 1.01}], "agreement": {"margin": 0.03, "all methods but CCSD(T) on a cluster and RPBE and ωB97M-V on a cluster": {"on_each_member's_sign": {"agree": 2, "disagree": 0}, "on_each_pair's_order": {"agree": 1, "disagree": 0}}, "all methods": {"on_each_member's_sign": {"agree": 2, "disagree": 0}, "on_each_pair's_order": {"agree": 1, "disagree": 0}}, "HSE06-D3(BJ) against r²SCAN+rVV10": {"on_each_member's_sign": {"agree": 2, "disagree": 0}, "on_each_pair's_order": {"agree": 1, "disagree": 0}, "mean_difference": 0.095, "mean_absolute_difference_as_percent_of_the_mean_size": 8.2, "mean_absolute_difference_in_changes_between_members_as_percent_of_their_mean_size": 26.5}, "rev-vdW-DF2 against r²SCAN+rVV10": {"on_each_member's_sign": {"agree": 2, "disagree": 0}, "on_each_pair's_order": {"agree": 1, "disagree": 0}, "mean_difference": -0.035, "mean_absolute_difference_as_percent_of_the_mean_size": 3.9, "mean_absolute_difference_in_changes_between_members_as_percent_of_their_mean_size": 18.4}, "CCSD(T) on a cluster against r²SCAN+rVV10": {"on_each_member's_sign": {"agree": 2, "disagree": 0}, "on_each_pair's_order": {"agree": 1, "disagree": 0}, "mean_difference": 0.23, "mean_absolute_difference_as_percent_of_the_mean_size": 19.7, "mean_absolute_difference_in_changes_between_members_as_percent_of_their_mean_size": 8.2}, "RPBE against r²SCAN+rVV10": {"on_each_member's_sign": {"agree": 2, "disagree": 0}, "on_each_pair's_order": {"agree": 1, "disagree": 0}, "mean_difference": 0.495, "mean_absolute_difference_as_percent_of_the_mean_size": 42.5, "mean_absolute_difference_in_changes_between_members_as_percent_of_their_mean_size": 2.0}, "ωB97M-V on a cluster against r²SCAN+rVV10": {"on_each_member's_sign": {"agree": 2, "disagree": 0}, "on_each_pair's_order": {"agree": 1, "disagree": 0}, "mean_difference": 0.09, "mean_absolute_difference_as_percent_of_the_mean_size": 7.7, "mean_absolute_difference_in_changes_between_members_as_percent_of_their_mean_size": 0.0}}}, {"quantity": "the adsorption energy, in eV", "methods_and_checks": ["Plane-wave PAW DFT on slabs in VASP 6.6.1, with no zero-point terms. A learned potential proposed the structures, r²SCAN+rVV10 converged them, and any other method is a single point on those. Where 17 saddles from the same search were set against experiments, mostly for small molecules on silicon and metals, r²SCAN+rVV10's energy from the gas was off by 0.38 eV on average (70% of their mean size), and too low in 16. Against seven measured activation energies of eliminations from silanes, halodisilanes and germanes in the gas, r²SCAN+rVV10 with zero-point terms was off by 0.18 eV on average (8%), and missed our mark on the changes between like reactions (0.28 eV off, or about 100% of their mean size). On those molecules ωB97M-V (7%) and CCSD(T) (5%) met our marks. The highest step of one atom's removal didn't predict the measured activation energies of eight whole etches of Si and SiO₂, and missed our mark. Three of those, all by halogens or their atoms, had a stage for which no path to a stable product was found, and the other five were off by 0.8 eV on average (about 80%). These checks, and any counts of repeated searches, are from calculations in our DFT code, another code. The quickest 26 of 28 steps that were searched afresh in both codes had the same sort of outcome, though in one a search found only a part of the path. Their r²SCAN+rVV10 barriers and other energies differed by a mean 0.018 eV (under 2%), and by at most 0.05 eV but for two reaction energies (0.13 and 0.28 eV), whose searches probably found different products. The other 2 weren't compared. RPBE has no dispersion term, so can put a state that dispersion binds, as it does a large adsorbed molecule, far too high. The methods' agreement is therefore also counted without it. A value “on a cluster” is a hybrid's on the slab, corrected to the named method on a cluster that is cut from it, and so isn't independent of that hybrid's."], "members": [{"member": "HCl", "note": "Its own record lists a doubt. In its adsorbed complex a proton is shared or has passed to a base.", "r²SCAN+rVV10": -1.02, "CCSD(T) on a cluster": -0.82, "HSE06-D3(BJ)": -1.01, "rev-vdW-DF2": -0.91, "RPBE": -0.41, "ωB97M-V on a cluster": -0.89}, {"member": "HF", "note": "Its own record lists a doubt.", "r²SCAN+rVV10": -0.73, "CCSD(T) on a cluster": -0.62, "HSE06-D3(BJ)": -0.67, "rev-vdW-DF2": -0.69, "RPBE": -0.44, "ωB97M-V on a cluster": -0.65}], "agreement": {"margin": 0.03, "all methods but CCSD(T) on a cluster and RPBE and ωB97M-V on a cluster": {"on_each_member's_sign": {"agree": 2, "disagree": 0}, "on_each_pair's_order": {"agree": 1, "disagree": 0}}, "all methods": {"on_each_member's_sign": {"agree": 2, "disagree": 0}, "on_each_pair's_order": {"agree": 0, "disagree": 0, "too_close_to_tell": 1}}, "HSE06-D3(BJ) against r²SCAN+rVV10": {"on_each_member's_sign": {"agree": 2, "disagree": 0}, "on_each_pair's_order": {"agree": 1, "disagree": 0}, "mean_difference": 0.035, "mean_absolute_difference_as_percent_of_the_mean_size": 4.0, "mean_absolute_difference_in_changes_between_members_as_percent_of_their_mean_size": 17.2}, "rev-vdW-DF2 against r²SCAN+rVV10": {"on_each_member's_sign": {"agree": 2, "disagree": 0}, "on_each_pair's_order": {"agree": 1, "disagree": 0}, "mean_difference": 0.075, "mean_absolute_difference_as_percent_of_the_mean_size": 8.6, "mean_absolute_difference_in_changes_between_members_as_percent_of_their_mean_size": 24.1}, "CCSD(T) on a cluster against r²SCAN+rVV10": {"on_each_member's_sign": {"agree": 2, "disagree": 0}, "on_each_pair's_order": {"agree": 1, "disagree": 0}, "mean_difference": 0.155, "mean_absolute_difference_as_percent_of_the_mean_size": 17.7, "mean_absolute_difference_in_changes_between_members_as_percent_of_their_mean_size": 31.0}, "RPBE against r²SCAN+rVV10": {"on_each_member's_sign": {"agree": 2, "disagree": 0}, "on_each_pair's_order": {"agree": 0, "disagree": 0, "too_close_to_tell": 1}, "mean_difference": 0.45, "mean_absolute_difference_as_percent_of_the_mean_size": 51.4, "mean_absolute_difference_in_changes_between_members_as_percent_of_their_mean_size": 110.3}, "ωB97M-V on a cluster against r²SCAN+rVV10": {"on_each_member's_sign": {"agree": 2, "disagree": 0}, "on_each_pair's_order": {"agree": 1, "disagree": 0}, "mean_difference": 0.105, "mean_absolute_difference_as_percent_of_the_mean_size": 12.0, "mean_absolute_difference_in_changes_between_members_as_percent_of_their_mean_size": 17.2}}}, {"quantity": "the reaction energy, in eV", "methods_and_checks": ["Plane-wave PAW DFT on slabs in VASP 6.6.1, with no zero-point terms. A learned potential proposed the structures, r²SCAN+rVV10 converged them, and any other method is a single point on those. Where 17 saddles from the same search were set against experiments, mostly for small molecules on silicon and metals, r²SCAN+rVV10's energy from the gas was off by 0.38 eV on average (70% of their mean size), and too low in 16. Against seven measured activation energies of eliminations from silanes, halodisilanes and germanes in the gas, r²SCAN+rVV10 with zero-point terms was off by 0.18 eV on average (8%), and missed our mark on the changes between like reactions (0.28 eV off, or about 100% of their mean size). On those molecules ωB97M-V (7%) and CCSD(T) (5%) met our marks. The highest step of one atom's removal didn't predict the measured activation energies of eight whole etches of Si and SiO₂, and missed our mark. Three of those, all by halogens or their atoms, had a stage for which no path to a stable product was found, and the other five were off by 0.8 eV on average (about 80%). These checks, and any counts of repeated searches, are from calculations in our DFT code, another code. The quickest 26 of 28 steps that were searched afresh in both codes had the same sort of outcome, though in one a search found only a part of the path. Their r²SCAN+rVV10 barriers and other energies differed by a mean 0.018 eV (under 2%), and by at most 0.05 eV but for two reaction energies (0.13 and 0.28 eV), whose searches probably found different products. The other 2 weren't compared. RPBE has no dispersion term, so can put a state that dispersion binds, as it does a large adsorbed molecule, far too high. The methods' agreement is therefore also counted without it. A value “on a cluster” is a hybrid's on the slab, corrected to the named method on a cluster that is cut from it, and so isn't independent of that hybrid's."], "members": [{"member": "HCl", "note": "Its own record lists a doubt. In its adsorbed complex a proton is shared or has passed to a base.", "r²SCAN+rVV10": 0.31, "CCSD(T) on a cluster": 0.31, "HSE06-D3(BJ)": 0.21, "rev-vdW-DF2": 0.27, "RPBE": 0.29, "ωB97M-V on a cluster": 0.27}, {"member": "HF", "note": "Its own record lists a doubt.", "r²SCAN+rVV10": -0.28, "CCSD(T) on a cluster": -0.22, "HSE06-D3(BJ)": -0.21, "rev-vdW-DF2": -0.23, "RPBE": -0.38, "ωB97M-V on a cluster": -0.23}], "agreement": {"margin": 0.03, "all methods but CCSD(T) on a cluster and RPBE and ωB97M-V on a cluster": {"on_each_member's_sign": {"agree": 2, "disagree": 0}, "on_each_pair's_order": {"agree": 1, "disagree": 0}}, "all methods": {"on_each_member's_sign": {"agree": 2, "disagree": 0}, "on_each_pair's_order": {"agree": 1, "disagree": 0}}, "HSE06-D3(BJ) against r²SCAN+rVV10": {"on_each_member's_sign": {"agree": 2, "disagree": 0}, "on_each_pair's_order": {"agree": 1, "disagree": 0}, "mean_difference": -0.015, "mean_absolute_difference_as_percent_of_the_mean_size": 28.8, "mean_absolute_difference_in_changes_between_members_as_percent_of_their_mean_size": 28.8}, "rev-vdW-DF2 against r²SCAN+rVV10": {"on_each_member's_sign": {"agree": 2, "disagree": 0}, "on_each_pair's_order": {"agree": 1, "disagree": 0}, "mean_difference": 0.005, "mean_absolute_difference_as_percent_of_the_mean_size": 15.3, "mean_absolute_difference_in_changes_between_members_as_percent_of_their_mean_size": 15.3}, "CCSD(T) on a cluster against r²SCAN+rVV10": {"on_each_member's_sign": {"agree": 2, "disagree": 0}, "on_each_pair's_order": {"agree": 1, "disagree": 0}, "mean_difference": 0.03, "mean_absolute_difference_as_percent_of_the_mean_size": 10.2, "mean_absolute_difference_in_changes_between_members_as_percent_of_their_mean_size": 10.2}, "RPBE against r²SCAN+rVV10": {"on_each_member's_sign": {"agree": 2, "disagree": 0}, "on_each_pair's_order": {"agree": 1, "disagree": 0}, "mean_difference": -0.06, "mean_absolute_difference_as_percent_of_the_mean_size": 20.3, "mean_absolute_difference_in_changes_between_members_as_percent_of_their_mean_size": 13.6}, "ωB97M-V on a cluster against r²SCAN+rVV10": {"on_each_member's_sign": {"agree": 2, "disagree": 0}, "on_each_pair's_order": {"agree": 1, "disagree": 0}, "mean_difference": 0.005, "mean_absolute_difference_as_percent_of_the_mean_size": 15.3, "mean_absolute_difference_in_changes_between_members_as_percent_of_their_mean_size": 15.3}}}]}